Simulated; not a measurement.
{"formula": "Cs2PbMgBr6", "space_group": "Fm-3m", "property": "effective masses", "method": {"name": "r²SCAN+rVV10 without spin–orbit coupling or phonons, as the bare bands' conductivity masses, averaged over each edge's carriers at 300 K", "program": "The DFT code and BoltzTraP2 26.3.1", "known_error": "Without spin–orbit coupling, masses in compounds of Tl, Pb, Bi, Po or At can be far off, and in our tests on two lead chalcogenides were about four times the measured ones or more."}, "notes": ["The distance to the next band is the least at one k-point, among the states within 0.1 eV of the edge.", "Spin–orbit coupling on its heavy atoms can change the masses markedly.", "The remaining notes are on the crystal's structure and ground state.", "Without spin–orbit coupling, the gap in r²SCAN+rVV10 of a halide of Tl or Pb is typically about 10% too narrow.", "With spin–orbit coupling a gap in r²SCAN+rVV10 is usually too narrow, so it needn't be nearer the real one than the gap without."], "structure": {"cell": {"a": 11.209}, "sites": [["Cs", "8c", 0.25, 0.25, 0.25], ["Pb", "4a", 0, 0, 0], ["Mg", "4b", 0.5, 0.5, 0.5], ["Br", "24e", 0.2634, 0, 0]], "relaxed_in": "r²SCAN+rVV10", "starting_structure": "a calculated one from the Alexandria database"}, "values": {"electron_mass_mₑ": 0.37, "electron_density_of_states_mass_mₑ": 0.95, "effective_density_of_conduction_states_at_300_K_per_cm3": 2.3e+19, "conduction_bottom_at": "L", "distance_to_the_next_conduction_band_eV": 1.43, "hole_mass_mₑ": 1.5, "hole_density_of_states_mass_mₑ": 6.2, "effective_density_of_valence_states_at_300_K_per_cm3": 3.9e+20, "valence_top_at": "W", "distance_to_the_next_valence_band_eV": 0.2}, "ground_state": {"method": "r²SCAN+rVV10", "program": "dft", "energy_above_hull_meV_per_atom": 27, "magnetic_order": "none"}, "run_times": {"this_property": ["r²SCAN+rVV10 single point with band energies, 3 runs (10 atoms, 3×3×3 k-mesh): from 6 s (bands at 1 k-point) to 9 s (bands at 22 k-points) on 4 vCPUs (Intel Xeon), summing to 22 s.", "r²SCAN+rVV10 single point with band energies, 4 runs (10 atoms, 3×3×3 k-mesh): from 10 s (bands at 190 k-points) to 15 s (bands at 320 k-points) on 16 vCPUs, summing to 48 s.", "BoltzTraP2, band interpolation and Boltzmann transport (10 atoms, 4 bands, 284 irreducible k-points): 8 s on 4 vCPUs (Intel Xeon).", "Together these used 15 vCPU-minutes."]}}